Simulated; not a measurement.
{"formula": "Cu2In2Se3S", "space_group": "C2", "property": "point defect", "of": {"defect": "Cu vacancy"}, "method": {"name": "r²SCAN supercell at one k-point, searched from several starting structures in PBEsol, corrected for its size, and set against HSE06's band edges", "program": "VASP 6.6.1, with our DFT code for the band edges and the permittivity, and pydefect 0.10.1 for the correction", "known_error": "This sort of defect wasn't checked systematically, but donors' levels deeper than 0.1 eV were 0.4 eV from measured ones on average, and anion vacancies' 0.6 eV; formation energies were 0.5 eV off for Schottky and Frenkel pairs, nearly all in halides, and a like calculation of neutral oxygen vacancies was 0.8 eV off."}, "notes": ["The remaining notes are on the crystal's structure and ground state.", "r²SCAN puts Cu's and Ag's filled d levels too high, so such a compound's gap is typically 0.6 to 1.1 eV too narrow, and can close."], "caution": "Some of these results are doubtful; see the notes after them.", "values": {"host_band_gap_eV": 0.88, "stable_charges": [0, -1], "transition_levels": [{"charges": "0/-1", "above_valence_band_eV": 0.04, "below_conduction_band_eV": 0.84, "kind": "shallow acceptor"}], "formation_energy_with_fermi_level_at_valence_band_top_eV": {"0": 0.57, "-1": 0.61}, "formation_energy_with_fermi_level_in_mid_gap_eV": 0.17, "growth_for_these_energies": {"favours_the_defect": "most", "chemical_potentials_from_elements_at_0_K_eV": {"Cu": -0.49}, "in_equilibrium_with": ["elemental Se", "solid CuInSe₂ from the Materials Project", "solid CuIn₅Se₈ (structure by analogy)"]}, "opposite_growth": {"chemical_potentials_from_elements_at_0_K_eV": {"Cu": 0.0}, "in_equilibrium_with": ["elemental Cu"], "adds_to_formation_energy_eV": 0.49}}, "structure": {"cell": {"a": 12.878, "b": 5.727, "c": 5.736, "beta": 116.42}, "sites": [["Cu", "4c", 0.118, 0, 0.8516], ["In", "4c", 0.1237, 0.4808, 0.3776], ["Se", "2a", 0, 0.7674, 0], ["Se", "4c", 0.2502, 0.2362, 0.2175], ["S", "2b", 0, 0.215, 0.5]], "relaxed_in": "r²SCAN", "starting_structure": "a calculated one, made by putting other elements into a structure from the Materials Project or the Crystallography Open Database and relaxing it with the learned potential PET-OMat"}, "ground_state": {"method": "r²SCAN", "program": "our DFT code", "energy_above_hull_meV_per_atom": 2, "magnetic_order": "none"}, "notes_on_the_results": {"notes": ["Charges from +1 to −1 were calculated, in a supercell of 48 atoms whose images lie 10.7 Å apart. There, at one mean-value k-point, away from Γ, VASP relaxed six defect structures with PBEsol, and then, with r²SCAN, the best at each charge that the defect held. A relaxation stops, often at its first step in the second functional, once it is predicted to gain under 4 meV more in the first or 8 meV in the second, and that gain is counted. One that runs out of steps may have up to 50 meV left. The size correction (after Kumagai and Oba) uses a static permittivity of 12.3 to 13.2 by axis, from our DFT code's perturbation theory with r²SCAN. That functional gives this crystal a direct gap of only 0.15 eV, so the permittivity is a rough one, from a coarse k-mesh that avoids the points of high symmetry.", "Aligned by the mean electrostatic potential, HSE06's valence-band top lies 0.60 eV below r²SCAN's, and its conduction-band bottom 0.13 eV above r²SCAN's, whose gap is 0.15 eV with the supercell's settings. Unless it is said below, a deep level stays put while those edges move, so its depth changes by that edge's shift.", "The level (0/−1) is shallow: no deeper state of its hole was found by a search that began in PBEsol, and a hydrogen-like model with a calculated band mass of 0.44 free-electron masses binds it by roughly 0.037 eV.", "At a charge of −1, its nearest S (at first 2.27 Å away) moves by under 0.05 Å on average, and its 3 nearest Se (at first 2.44 Å away) move about 0.1 Å inwards.", "These energies put the crystal 2 meV per atom above its competing phases of other formulas, which is within the functional's error, so it is taken as level with them, which narrows the chemical potentials' range or fixes them.", "With the Fermi level less than 0.27 eV below the conduction-band bottom its energy is below zero, so it would form until it had pushed the Fermi level back."]}, "run_times": {"this_property": ["Our DFT code, r²SCAN single point (8 atoms, 48 k-points): 13 s on 4 vCPUs (AMD EPYC).", "Our DFT code, HSE06 single point, 2 runs (8 atoms, 75 k-points): 71 s to 1.7 min each on 16 vCPUs (AMD EPYC).", "Our DFT code, HSE06 single point with band energies (8 atoms, 75 k-points, bands at 5 k-points): 98 s on 16 vCPUs (AMD EPYC).", "Our DFT code, r²SCAN single point with band energies (8 atoms, 5×5×5 k-mesh, bands at 4 k-points): 17 s on 4 vCPUs (AMD EPYC).", "Our DFT code, r²SCAN DFPT permittivity and Born charges with their ground state (8 atoms, 50 k-points): 2.9 min on 16 vCPUs (AMD EPYC).", "Our DFT code, r²SCAN DFPT Γ-point phonons with their ground state (8 atoms, 50 k-points): 15 min on 16 vCPUs (AMD EPYC).", "pydefect, finite-size charge corrections, 5 runs: 2 s each on 4 vCPUs (Intel Xeon), summing to 10 s.", "Its runs, timed or not, include those on the perfect crystal, and any on an element, but not those behind its hull of competing phases."]}}